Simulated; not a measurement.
{"material": "amorphous Si₉₀Al₁₀ oxynitride with 20% N", "nominal_atomic_percent": {"Al": 3.61, "N": 12.79, "O": 51.15, "Si": 32.46}, "how_its_cells_were_made": "The learned potential PET-MAD-S 1.6 cooled 6 melts of about 99 atoms (starting temperature 4100 to 4400 K) at 91 to 98 K/ps, with its pressure corrected to DFT's, to 45% of their starting temperature, and then to 300 K in a few ps. VASP, in r²SCAN+rVV10 without spin, then relaxed each glass's atoms and volume at 0 K. Springs kept the hot anions from pairing. So fast a quench leaves more disorder than a real glass has, and the composition may really crystallise or unmix.", "cell": "Number 6 of 6. One cell's values scatter about the glass's.", "atoms_in_the_cell": {"Al": 4, "N": 12, "O": 50, "Si": 31}, "structure": {"method": "A learned potential's quench, last relaxed in r²SCAN+rVV10 by our DFT code.", "cubic_cell_side_angstrom": 10.82, "positions_angstrom": {"Al": [[2.77, 1.18, 7.78], [9.39, 2.46, 3.67], [3.26, 2.67, 4.09], [1.15, 5.18, 9.0]], "N": [[6.63, 2.22, 6.45], [9.39, 7.38, 10.42], [1.32, 5.52, 2.63], [6.89, 8.64, 9.79], [0.45, 0.35, 0.56], [4.31, 2.41, 8.26], [5.4, 0.28, 1.97], [7.74, 10.82, 8.07], [3.03, 4.94, 9.37], [7.75, 0.14, 0.14], [8.68, 4.68, 9.43], [10.11, 10.52, 6.57]], "O": [[7.56, 8.15, 1.56], [8.49, 7.95, 4.03], [9.59, 2.32, 10.35], [5.64, 0.49, 4.58], [1.31, 1.53, 6.84], [10.32, 3.91, 3.27], [0.39, 5.45, 5.3], [6.29, 6.94, 5.06], [10.6, 7.89, 5.96], [5.69, 4.41, 9.54], [7.66, 2.25, 3.83], [8.77, 6.15, 6.01], [0.69, 3.13, 1.15], [1.85, 3.49, 4.41], [5.4, 8.79, 3.41], [2.13, 1.09, 9.37], [4.89, 2.24, 0.13], [4.05, 8.39, 5.49], [4.55, 7.23, 9.7], [7.96, 8.58, 6.49], [1.83, 7.04, 9.69], [2.08, 8.21, 3.05], [2.93, 8.23, 7.78], [7.0, 6.2, 0.02], [3.89, 2.45, 2.55], [7.97, 0.2, 5.44], [3.01, 0.54, 0.97], [3.93, 6.53, 3.6], [1.63, 9.53, 5.49], [10.11, 2.09, 5.19], [0.37, 3.62, 8.67], [3.39, 10.48, 3.75], [4.14, 2.46, 5.5], [7.71, 10.3, 2.88], [9.85, 1.35, 2.23], [3.65, 10.67, 7.07], [9.91, 9.27, 2.2], [5.47, 0.13, 9.45], [0.65, 9.1, 8.14], [5.43, 8.7, 7.61], [6.88, 2.27, 9.1], [6.67, 6.41, 8.29], [0.94, 10.64, 3.28], [9.45, 5.09, 1.31], [4.82, 4.48, 7.07], [0.19, 6.07, 7.8], [3.2, 6.59, 1.04], [0.39, 5.29, 10.67], [2.28, 9.44, 10.2], [9.2, 2.28, 7.73]], "Si": [[0.79, 4.61, 4.02], [4.35, 4.22, 8.65], [3.28, 6.41, 10.24], [0.41, 9.24, 6.54], [7.85, 7.36, 5.41], [4.01, 9.11, 6.96], [5.07, 2.89, 6.7], [1.88, 8.49, 8.96], [4.27, 1.43, 1.38], [10.7, 10.65, 2.08], [7.82, 7.66, 0.02], [9.68, 3.31, 9.05], [10.61, 1.33, 6.47], [5.37, 1.74, 9.49], [8.43, 10.11, 6.69], [9.56, 5.77, 10.61], [7.61, 1.68, 7.78], [4.98, 10.36, 3.47], [10.38, 6.34, 6.37], [10.57, 1.9, 0.71], [4.93, 7.58, 4.4], [6.99, 0.01, 1.53], [7.06, 5.31, 9.47], [8.43, 8.83, 2.7], [6.95, 1.34, 4.97], [0.22, 4.68, 1.5], [1.98, 0.15, 10.62], [2.03, 9.6, 3.91], [7.03, 10.32, 9.59], [5.85, 7.72, 8.82], [2.62, 6.71, 2.57]]}}, "density": {"method": "The volume that VASP's r²SCAN+rVV10 gave after the learned potential's quench.", "known_error": "It was 4% from the measured density (root mean square) in 45 oxide glasses and dense films.", "g_per_cm3": 2.55}, "thermal_conductivity": {"method": "Calculated by the harmonic theory of Allen and Feldman, in r²SCAN+rVV10 without spin, by our plane-wave PAW DFT code. That relaxed the cell's atoms again at its volume, to 0.003 eV/Å, and found its force constants by perturbation theory, at 500 eV and Γ. They were interpolated to 4×4×4 wavevectors, with the long-ranged forces of the Born charges. A mode's diffusivity sums its couplings to the others by the heat flux, and we gave that sum's delta function a Gaussian's standard deviation of 1.6 meV, which is four spacings of the lower half of the modes. The modes have Bose–Einstein statistics, and the structure is frozen at every temperature. Anharmonicity, the long free paths of sound waves, any electrons' heat and a film's interfaces are left out.", "known_error": "It usually reads low, and it failed its check on films. For about 55 bulk oxide glasses at room temperature, it gave a median 0.8 of the measured value, and 0.65 to 1.1 for eight in ten. About a quarter of those were measured as diffusivities, which we multiplied by our own heat capacities. For 19 oxide and nitride films the median was 0.8 too, but that range was 0.5 to 1.6, and it predicted the changes between one laboratory's films no better than assuming none. In–Zn and In–Ga–Zn oxides read 0.45 to 0.75, and no oxide of Hf or Zr could be checked. Other temperatures are nearly unchecked, and the cold values can be much lower still, as Si₃N₄'s was at 100 K.", "at_300_k_w_per_m_k": 1.04, "along_x_y_and_z_at_300_k_w_per_m_k": [1.08, 0.931, 1.11], "by_temperature_w_per_m_k": {"100 K": 0.462, "150 K": 0.681, "200 K": 0.837, "250 K": 0.952, "300 K": 1.04, "400 K": 1.16, "500 K": 1.23, "600 K": 1.28}}, "dielectric_response": {"method": "Perturbation theory in r²SCAN+rVV10 by our DFT code, on a shifted 2×2×2 mesh, with the ions' part from the harmonic modes at Γ. One soft mode can dominate that part in a cell.", "known_error": "These weren't themselves checked against measurements. In 356 oxide cells both constants were a median 2% above those of a method in VASP, whose static constant erred by about 25% against measured oxides. That one was 1.6 to 1.8 times too high for five of nine films with much La or Zr, and only 0.4 to 0.6 of the four highest measured constants, those of Nb₂O₅, SrTa₂O₆, LaLuO₃ and a bismuth borate.", "electronic_dielectric_constant": 2.59, "static_dielectric_constant": 5.84, "mean_born_charges_e": {"Al": 2.87, "N": -1.99, "O": -1.72, "Si": 3.18}}, "run_times": ["r²SCAN+rVV10 relaxation, perturbation theory with a field and Allen–Feldman sums in our DFT code (97 atoms): 352 s on 16 vCPUs (AMD EPYC)."]}